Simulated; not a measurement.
{"formula": "Tm2ZnS4", "space_group": "Pnma", "property": "relaxed structure and ground state", "method": {"name": "r²SCAN", "program": "VASP 6.6.1", "in_general": "The crystal is relaxed with density functional theory in VASP, a plane-wave PAW code, using r²SCAN, a meta-GGA functional, with spin. DFT starts from a learned potential's guess (PET-MAD or PET-OMat) where that lies near the starting structure, and from the starting structure too where the guess goes far. A few collinear magnetic orders are tried wherever a moment survives, and the relaxation keeps the starting symmetry unless such an order lowers it. All this is at 0 K, for perfectly ordered crystals, without zero-point energy, spin–orbit coupling, a Hubbard U or long-range dispersion forces. VASP gives the energies, forces and stresses, and our own optimiser moves the atoms and the cell, with the stress corrected for the finite cutoff.", "caveats": ["Tm's empty 4f level may really lie below the conduction band, and narrow the gap.", "Holding 4f in the core leaves false steps in formation energy. Beyond La's own error against measurement, our sesquioxides in plain r²SCAN are bound too weakly by 0.4 eV for each Pr, 0.2 for Nd and 0.1 for Sm, Gd or Lu, and too strongly by 0.1 for Tb to Er and 0.25 for Tm.", "The steps are smaller in halides and alloys. The energy above competing phases mostly cancels these steps. A frozen 4f shell overstates the lanthanides' contraction. In our r²SCAN tests against measured cells, insulators' volumes were typically 2% too large with Pr or Nd and 1 to 2% too small with Dy to Tm, against 0.5% too large with Y, La or Lu.", "Our PAW files hold the 4f electrons of Tm in the core, as those of a trivalent ion, so its 4f moments and levels are left out unless a method treats that shell by name."]}, "notes": ["Tm is calculated as trivalent, with its 4f electrons held in the core, so their moment and levels are left out."], "values": {"volume_Å3_per_atom": 23.03, "density_g_per_cm3": 5.48, "band_gap_eV": 2.79, "least_direct_gap_eV": 2.79, "magnetic_order_without_4f_moments": "none"}, "structure": {"cell": {"a": 13.309, "b": 7.743, "c": 6.256}, "sites": [["Tm", "4a", 0, 0, 0], ["Tm", "4c", 0.2346, 0.25, 0.4969], ["Zn", "4c", 0.408, 0.25, 0.9122], ["S", "4c", 0.0705, 0.25, 0.7438], ["S", "4c", 0.4098, 0.25, 0.2764], ["S", "8d", 0.1681, 0.5118, 0.2435]], "relaxed_in": "r²SCAN", "starting_structure": "a measured one from the Crystallography Open Database", "before_relaxation": {"space_group": "Pnma", "cell": {"a": 13.308, "b": 7.769, "c": 6.285}, "sites": [["Tm", "4a", 0, 0, 0], ["Tm", "4c", 0.2335, 0.25, 0.4944], ["Zn", "4c", 0.4074, 0.25, 0.9141], ["S", "4c", 0.0703, 0.25, 0.745], ["S", "4c", 0.41, 0.25, 0.279], ["S", "8d", 0.1682, 0.5129, 0.2421]]}}, "measured": ["Measured at an unlisted temperature: a = 13.308 Å, b = 7.769 Å and c = 6.285 Å (Lemoine et al., Acta Crystallographica C, 1990; COD 9007748). The relaxed volume is 0.8% smaller. In the measured cell, the relaxed fractional coordinates put every atom within 0.03 Å of its measured place."], "notes_on_the_results": {"notes": ["Relaxed Tm₂ZnS₄: space group Pnma, 28 atoms in the primitive cell, 23.03 Å³ per atom, 5.48 g/cm³", "Neighbours: Tm1 has 6 S (2 at 2.67, 2 at 2.68 and 2 at 2.71 Å) [TmS₆ octahedron, angles 84 to 96°]. Tm2 has 6 S at 2.68 to 2.73 Å [TmS₆ octahedron, angles 83 to 96°]. Zn has 4 S (1 at 2.28, 2 at 2.35 and 1 at 2.37 Å) [ZnS₄ tetrahedron, angles 102 to 117°]. S1 has 1 Zn at 2.37 Å and 3 Tm at 2.68 Å. S2 has 1 Zn at 2.28 Å and 3 Tm (2 at 2.67 and 1 at 2.71 Å). S3 has 1 Zn at 2.35 Å and 3 Tm (1 at 2.71, 1 at 2.72 and 1 at 2.73 Å). The shortest Tm–Zn distance is 3.45 Å and Tm–Tm 3.87 Å.", "Formation energy: −1.987 eV per atom, from hcp Tm (space group P6_3/mmc; taken without spin, though weak 5d moments would lower it by about 25 meV per atom), hcp Zn (space group P6_3/mmc) and orthorhombic S₈ (space group Fddd).", "Holding 4f in the core leaves false steps in formation energy. Beyond La's own error against measurement, our sesquioxides in plain r²SCAN are bound too weakly by 0.4 eV for each Pr, 0.2 for Nd and 0.1 for Sm, Gd or Lu, and too strongly by 0.1 for Tb to Er and 0.25 for Tm. The steps are smaller in halides and alloys. The energy above competing phases mostly cancels these steps. A frozen 4f shell overstates the lanthanides' contraction. In our r²SCAN tests against measured cells, insulators' volumes were typically 2% too large with Pr or Nd and 1 to 2% too small with Dy to Tm, against 0.5% too large with Y, La or Lu. Tm's empty 4f level may really lie below the conduction band, and narrow the gap.", "Magnetism: no moments survive from a start with parallel spins. Tm's 4f moment is left out, since its 4f electrons are held in the core.", "Band gap (r²SCAN): 2.79 eV, direct, at Γ."]}, "run_times": {"this_calculation": ["The learned potential PET-OMat, first guess at the structure, which DFT may not use (28 atoms): 7 s on 4 vCPUs (Intel Xeon).", "VASP, r²SCAN single point (28 atoms, 8 k-points, spin-polarised, light settings): 9.4 min on 4 vCPUs (AMD EPYC).", "VASP, r²SCAN single point (28 atoms, 36 k-points): 5.8 min on 16 vCPUs (AMD EPYC).", "The learned potential PET-OMat, finite-difference Hessian to precondition DFT's relaxation (28 atoms): 9 s on 4 vCPUs (Intel Xeon).", "VASP, r²SCAN relaxation (28 atoms, 8 k-points, 3 steps): 7.4 min on 16 vCPUs (AMD EPYC).", "VASP, r²SCAN single point with band energies (28 atoms, 18 k-points, bands at 40 k-points): 13 min on 16 vCPUs (AMD EPYC).", "Together these used 7.6 vCPU-hours."]}}